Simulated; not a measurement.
{"formula": "LiAg4Cl5", "space_group": "P3m1", "property": "band gap", "method": {"name": "HSE06, without phonons or spin–orbit coupling, but for the values that name the coupling", "program": "dft", "known_error": "In our tests on 80 compounds of Cu or Ag, HSE06 missed the measured gap by 0.35 eV on average, and was usually too narrow."}, "structure": {"cell": {"a": 3.957, "c": 35.94}, "sites": [["Li", "1a", 0, 0, 0], ["Li", "1a", 0, 0, 0.1889], ["Ag", "1a", 0, 0, 0.383], ["Ag", "1a", 0, 0, 0.5904], ["Ag", "1a", 0, 0, 0.7978], ["Ag", "1b", "1/3", "2/3", 0.0901], ["Ag", "1b", "1/3", "2/3", 0.279], ["Ag", "1b", "1/3", "2/3", 0.4867], ["Ag", "1b", "1/3", "2/3", 0.6941], ["Ag", "1b", "1/3", "2/3", 0.9015], ["Cl", "1a", 0, 0, 0.1247], ["Cl", "1a", 0, 0, 0.3134], ["Cl", "1a", 0, 0, 0.5208], ["Cl", "1a", 0, 0, 0.7282], ["Cl", "1a", 0, 0, 0.9358], ["Cl", "1b", "1/3", "2/3", 0.0205], ["Cl", "1b", "1/3", "2/3", 0.2094], ["Cl", "1b", "1/3", "2/3", 0.4171], ["Cl", "1b", "1/3", "2/3", 0.6245], ["Cl", "1b", "1/3", "2/3", 0.832]], "relaxed_in": "r²SCAN+rVV10", "starting_structure": "a calculated one from the Alexandria database"}, "values": {"band_gap_eV": 2.5, "gap_type": "direct", "valence_top_at": "Γ", "conduction_bottom_at": "Γ", "least_direct_gap_eV": 2.5, "band_gap_with_spin_orbit_eV": 2.45}, "ground_state": {"method": "r²SCAN+rVV10", "program": "dft", "energy_above_hull_meV_per_atom": 80, "band_gap_eV": 1.41, "magnetic_order": "none"}, "notes_on_the_results": {"notes": ["The gap with spin–orbit coupling is HSE06's, less the 0.05 eV that the coupling takes from the gap in r²SCAN on this structure."]}, "run_times": {"this_property": ["HSE06 single point with band energies (20 atoms, 49 k-points, bands at 3 k-points): 90 s on 16 vCPUs (Intel Xeon).", "r²SCAN single point (20 atoms, 36 k-points): 19 s on 4 vCPUs (Intel Xeon).", "r²SCAN single point (20 atoms, 144 k-points): 12 s on 16 vCPUs (Intel Xeon).", "r²SCAN single point with band energies (20 atoms, 36 k-points, bands at 26 k-points): 16 s on 16 vCPUs (Intel Xeon).", "r²SCAN single point with band energies (20 atoms, 36 k-points, bands at 6 k-points): 22 s on 4 vCPUs (Intel Xeon).", "r²SCAN+SOC single point with band energies (20 atoms, 36 k-points, with a search for the band edges over many further k-points): 2.2 min on 16 vCPUs (Intel Xeon).", "Together these used 69 vCPU-minutes.", "Of these, the runs added for a study of the band edges with spin–orbit coupling (methods run: r²SCAN, r²SCAN+SOC) used 45 vCPU-minutes.", "A calculation may also rest on runs that weren't added for it."]}}